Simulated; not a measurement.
{"formula": "C32H20N4", "space_group": "P-1", "property": "orbital make-up of the electronic states", "method": {"name": "r²SCAN+rVV10, with Löwdin's projections of the states", "program": "our DFT code", "known_error": "In our tests on 61 crystals, our DFT code and VASP agreed within 0.05 eV on a centre and 1 point on a share nine times in ten, but another choice of orbitals often changes a share by 10 to 60% of itself, and typically moves a centre by 0.1 eV, or by 0.3 for an early metal's d and 0.7 for a metal's p."}, "notes": ["Our DFT code projects the states on free atoms' orbitals, made orthogonal by Löwdin's method, and our own script averages over energy, so counts and shares are approximate.", "A shell's centre is the mean energy of the middle 80% of its filled states, over all its element's atoms, and its marks are the means around their 10% and 90% points. Its count includes its share of the bonds, so a formally empty shell has one too.", "Energies are from the valence-band top, and states are counted down to −12 eV. A shell may have gaps between its marks, so its centre is a mean and needn't be a level. Weight in a distant band can pull a mark far out, and the centre too.", "The shares of the highest filled and the lowest empty state are means over any states that are degenerate with them. Those within 0.3 eV can differ, since a flatter band nearby can outweigh that state.", "The rest of the states lies in shells that aren't named, such as most elements' outer s, or in no orbital, as between the atoms."], "caution": "Some of these results are doubtful; see the notes after them.", "structure": {"cell": {"a": 5.939, "b": 9.423, "c": 10.474, "alpha": 96.14, "beta": 99.18, "gamma": 101.2}, "sites": [["C", "2i", 0.0259, 0.3039, 0.1325], ["C", "2i", 0.0582, 0.0733, 0.0085], ["C", "2i", 0.0787, 0.4626, 0.8419], ["C", "2i", 0.1521, 0.603, 0.213], ["C", "2i", 0.1424, 0.6119, 0.8833], ["C", "2i", 0.2128, 0.9489, 0.8642], ["C", "2i", 0.2279, 0.0888, 0.9292], ["C", "2i", 0.2411, 0.8, 0.6566], ["C", "2i", 0.2578, 0.3688, 0.1853], ["C", "2i", 0.2848, 0.1768, 0.536], ["C", "2i", 0.3207, 0.5189, 0.2253], ["C", "2i", 0.3106, 0.0334, 0.3315], ["C", "2i", 0.3387, 0.9114, 0.7624], ["C", "2i", 0.3645, 0.7709, 0.5593], ["C", "2i", 0.4098, 0.1467, 0.4352], ["C", "2i", 0.4357, 0.006, 0.2347], ["H", "2i", 0.0651, 0.7374, 0.6486], ["H", "2i", 0.1369, 0.9686, 0.3278], ["H", "2i", 0.1989, 0.7194, 0.2469], ["H", "2i", 0.2085, 0.3963, 0.8523], ["H", "2i", 0.2853, 0.6859, 0.4778], ["H", "2i", 0.3212, 0.6642, 0.9271], ["H", "2i", 0.3407, 0.1864, 0.9121], ["H", "2i", 0.3852, 0.3009, 0.1988], ["H", "2i", 0.3574, 0.9207, 0.1532], ["H", "2i", 0.5003, 0.5695, 0.2691], ["N", "2i", 0.0376, 0.8498, 0.9034], ["N", "2i", 0.1849, 0.2036, 0.6188]], "relaxed_in": "r²SCAN+rVV10", "starting_structure": "a measured one from the Crystallography Open Database"}, "values": {"filled_shells": {"C 2p": {"electrons_per_atom": 2.8, "centre_eV": -5.69, "lower_mark_eV": -10.4, "upper_mark_eV": -2.0}, "H 1s": {"electrons_per_atom": 0.7, "centre_eV": -6.88, "lower_mark_eV": -10.9, "upper_mark_eV": -4.2}, "N 2p": {"electrons_per_atom": 3.4, "centre_eV": -5.28, "lower_mark_eV": -10.3, "upper_mark_eV": -2.2}}, "shares_within_0.3_eV_of_the_valence_band_top_percent": {"C 2p": 93, "N 2p": 6, "the rest": 1}, "shares_within_0.3_eV_of_the_conduction_band_bottom_percent": {"C 2p": 80, "N 2p": 16, "the rest": 3}, "shares_of_the_highest_filled_state_percent": {"C 2p": 94, "N 2p": 5, "the rest": 1}, "shares_of_the_lowest_empty_state_percent": {"C 2p": 80, "N 2p": 16, "the rest": 3}}, "ground_state": {"method": "r²SCAN+rVV10", "program": "our DFT code", "energy_above_hull_meV_per_atom": 232, "magnetic_order": "none"}, "notes_on_the_results": {"notes": ["What a shell has below the lowest energy that is counted, as in the 2s bands of N, O and F, is left out, so its count can be short. That limit may run through a band here, so the marks and centres of C 2p, H 1s and N 2p may depend on it.", "The remaining notes are on the crystal's structure and ground state.", "In our tests on crystals of molecules, so narrow a gap in r²SCAN+rVV10 was typically 25 to 40% narrower than HSE06's, which may itself be too narrow."]}, "run_times": {"this_property": ["Our DFT code, r²SCAN+rVV10 single point with density of states (56 atoms, 45 k-points, 360-point k-mesh for the density of states): 88 s on 16 vCPUs (AMD EPYC)."]}}